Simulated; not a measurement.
{"formula": "PtSb", "space_group": "P6_3/mmc", "property": "phonon-limited electrical resistivity", "method": {"name": "Harmonic phonons and their coupling to the electrons by linear response in r²SCAN, without spin–orbit coupling, and then the Boltzmann equation, whose result our own script scales to the converged plasma energy", "program": "dft", "known_error": "In our tests it gave 0.35 to 1.6 times the measured resistivities of 37 compounds, and typically 0.85 times."}, "notes": ["The mesh of phonons stands for a supercell 11 Å wide. The electrons' smearing of 0.4 eV, with which the phonons were calculated, can hide a weak charge-density wave. For the sums over the Fermi surface, the phonons and their coupling were interpolated onto a much denser mesh.", "The resistivity that is given without an axis is the inverse of the conductivity's mean over directions, the mean free path is a mean too, and the plasma energy a root mean square.", "Spin–orbit coupling is left out, which may matter with Pt.", "In our tests on 20 superconductors, λ in r²SCAN was typically 1.5 times the value inferred from experiment."], "caution": "Some of these results are doubtful; see the notes after them.", "values": {"resistivity_300K_microohm_cm": 18, "resistivity_by_axis_300K_microohm_cm": {"a": 17, "c": 21}, "resistivity_rise_300K_percent_per_K": 0.34, "resistivity_77K_microohm_cm": 4.0, "resistivity_of_8nm_wire_along_best_of_three_axes_300K_microohm_cm": 32, "current_weighted_mean_free_path_300K_nm": 6.6, "drude_lifetime_300K_fs": 6.3, "electronic_thermal_conductivity_by_wiedemann_franz_300K_W_per_m_K": 40, "plasma_energy_eV": 6.5, "plasma_energy_by_axis_eV": {"a": 6.5, "c": 6.5}, "root_mean_square_fermi_speed_1e6_m_per_s": 0.86, "states_of_both_spins_at_fermi_level_per_eV_per_atom": 0.46, "electron_phonon_coupling_lambda": 0.66, "transport_electron_phonon_coupling": 0.68, "phonon_energy_below_which_half_of_the_transport_coupling_lies_meV": 7.2, "phonon_energy_below_which_half_of_the_resistivity_at_77K_lies_meV": 6.8}, "structure": {"cell": {"a": 4.179, "c": 5.528}, "sites": [["Pt", "2a", 0, 0, 0], ["Sb", "2c", "1/3", "2/3", 0.25]], "relaxed_in": "r²SCAN", "starting_structure": "a measured one from the Crystallography Open Database"}, "ground_state": {"method": "r²SCAN", "program": "dft", "energy_above_hull_meV_per_atom": 12, "magnetic_order": "none"}, "notes_on_the_results": {"notes": ["In μΩ cm, the resistivity is 1207 times the transport coupling, λ_tr, over the square of the plasma energy in eV, times 0.99 for how fully 300 K excites the phonons, and times 0.96 for the rest: the current favours the states that scatter least, and the bands change within kT of the Fermi level. The rise with temperature and the value at 77 K are by Ziman's formula, which at 77 K lay 10 to 80% above the full Boltzmann equation in our tests.", "The wire is a square one along a, the best of three directions at right angles, whose walls scatter every electron diffusely. Wires in other directions may differ: in our two tests on cubic metals, they gave up to 7% more in NiAl, and about twice as much in ReO₃.", "The mean free path isn't scaled to the converged plasma energy, and its convergence with the mesh for the Fermi surface wasn't checked. With an eighth of the points on the mesh for the Fermi surface, the resistivity comes out within 1%, and the wire's differs by under 1%. The full mesh's density of states is within 3% of the converged one. The phonons' own mesh wasn't refined. At q = (0.5, 0, 0) and q = (0.5, 0, 0.5) in the reciprocal axes of the cell that is given, where a distortion would double the primitive cell, the phonons are merely interpolated, so an instability there could be missed."]}, "run_times": {"this_property": ["r²SCAN single point (4 atoms, 144 k-points): 6 s on 4 vCPUs (Intel Xeon).", "r²SCAN relaxation (4 atoms, 567 k-points, 3 steps): 7 s on 4 vCPUs (Intel Xeon).", "r²SCAN relaxation (4 atoms, 3,072 k-points, 3 steps): 7 s on 16 vCPUs (AMD EPYC).", "r²SCAN DFPT electron–phonon coupling with its ground state, Boltzmann resistivity and Eliashberg equations (4 atoms, 486 k-points, 18-point q-mesh, 9,216-point fine k- and q-mesh): 8.7 min on 16 vCPUs (AMD EPYC).", "Together these used 2.4 vCPU-hours."]}}